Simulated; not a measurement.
{"formula": "CaRhF6", "space_group": "R-3", "property": "refractive index and optical absorption", "method": {"name": "r²SCAN by independent particles, moved to HSE06's gap, without excitons, local fields, phonons or spin–orbit coupling", "program": "dft", "known_error": "We have no test on magnets, and in our tests on 54 other crystals with direct gaps over 1.2 eV, it missed the refractive index measured below the gap by 3% on average."}, "notes": ["The onsets share the error of HSE06's gap. In our one test on a magnet of a 4d or 5d metal HSE06's gap was about 2 eV wider than the measured one, and in 44 magnetic insulators of 3d metals it missed by 0.7 eV on average.", "Coordinates of k are in the reciprocal axes of the conventional cell.", "The remaining notes are on the crystal's structure and ground state.", "r²SCAN can choose the wrong magnetic order, or give one to a crystal that really has none."], "caution": "Some of these results are doubtful; see the notes after them.", "structure": {"cell": {"a": 5.253, "c": 14.627}, "sites": [["Ca", "3a", 0, 0, 0], ["Rh", "3b", 0, 0, 0.5], ["F", "18f", -0.0042, 0.2928, 0.4231]], "relaxed_in": "r²SCAN", "starting_structure": "a calculated one from the Materials Project"}, "values": {"refractive_index_at_long_wavelengths": 1.64, "electronic_permittivity": 2.68, "refractive_index_at_589_nm": 1.75, "refractive_index_at_589_nm_by_polarisation": {"across c": 1.72, "along c": 1.8}, "birefringence_at_long_wavelengths": 0.031, "birefringence_at_589_nm": 0.088, "abbe_number": null, "onset_of_direct_absorption_at_1_per_μm_eV": 2.36, "onset_above_band_gap_eV": 0.13, "onset_of_direct_absorption_at_10_per_μm_eV": 2.38, "direct_absorption_at_589_nm_per_μm": 0, "efficiency_of_an_ideal_solar_cell_0.5_μm_thick_by_direct_absorption_percent": 5.3}, "ground_state": {"method": "r²SCAN", "program": "dft", "energy_above_hull_meV_per_atom": 0, "magnetic_order": "ferromagnetic", "kind_of_order_is_decided_in_this_method": false}, "notes_on_the_results": {"notes": ["Every transition is moved up by 1.85 eV, which makes the least direct gap 2.36 eV, as in HSE06. The band gap in HSE06 is 2.23 eV, and without phonons nothing is absorbed between the two.", "The transition across r²SCAN's least direct gap, at the zone-boundary point k = (0.5, 0, 0.5), is forbidden or nearly so: its Kane energy 2|p|²/m is under 0.01 eV. No transition at that point up to 3.0 eV higher has a mean Kane energy of 1 eV. But absorption is strong just above that gap, so the transition across the least direct gap doesn't describe the edge.", "Up to 9 eV, the mean ε₂, smoothed, has peaks of 1.3 at 2.5 eV, 2.7 at 5.2 eV, 0.19 at 6.6 eV and 3.2 at 8.1 eV.", "The mean index doesn't rise from 656 nm to 486, where it is 1.70 and 1.14, so it has no Abbe number.", "Sunlight (AM1.5G) offers 10.1 mA/cm² above the band gap of 2.23 eV, of which a film 500 nm thick on a mirror, with no reflection at its front, absorbs 3.0. With only the radiative loss of a perfect absorber with that gap, a film's efficiency would be 5.3%. That is as uncertain as the absorption near the edge.", "The shift exceeds the gap that it corrects, so the strength of the absorption near the edge is uncertain. Where that absorption is strong, the index is uncertain too, even at long wavelengths. In a magnet one shift for all transitions is crude, and those within an ion's own shell, which colour many such crystals, are missing.", "The remaining notes are on the crystal's structure and ground state.", "Learned potentials relaxed some other structures of this formula and put them higher, and DFT didn't calculate them, so one may still be lower.", "The magnetic order is undecided, since the lowest states are too close to rank with confidence.", "The gap depends on the order: in r²SCAN and on the same k-points, another state, with opposed spins and no net moment, has a gap that is 0.12 eV wider.", "Without a U, the gap in r²SCAN of a compound with moments on an open d shell can be several times too narrow.", "The ground state leaves out spin–orbit coupling, which is strong on Rh, and can change or remove the moments, and with them the order and any gap."]}, "run_times": {"this_property": ["HSE06 single point (8 atoms, 4×4×4 k-mesh, spin-polarised): 18 s on 16 vCPUs (AMD EPYC).", "r²SCAN single point with independent-particle optics, 2 runs (8 atoms, 400 k-points, spin-polarised): 47 s (1 k-point for the optics, 22 empty bands) and 3.1 min (36 empty bands) on 4 vCPUs.", "Together these used 20 vCPU-minutes."]}}